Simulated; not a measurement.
{"property": "core-level binding energies and their shifts (XPS)", "surface": "W(110), with half a layer of O in threefold hollows (2×1)", "species": "What this step leaves on the surface.", "step": "Dissociative adsorption, on W(110), with half a layer of O in threefold hollows (2×1): InMe₃ dissociates at its bond to Me", "equation": "InMe₃ → InMe₂* + Me*", "notation": "A star marks what is bound to the surface. Me is methyl.", "molecules": ["InMe₃, trimethylindium (TMIn)"], "structure_from": "r²SCAN+rVV10 in our DFT code relaxed it, after a search with a learned potential. In that functional the step's energy is -2.30 eV, where a negative one is downhill. That doesn't show that the step occurs, and the product may have lower forms.", "series": ["Core levels after a step on several surfaces: InMe₃ dissociates at its bond to Me, changing the surface", "Core levels after a step on W(110), with half a layer of O in threefold hollows (2×1): MMe₃ dissociates at its bond to Me, changing the central atom M"], "slab": "The slab was cut from the bulk crystal, with 4 atomic layers. The lowest 2 are held at the bulk's places. Here its cell has 64 W, 8 O, In, 3 C and 9 H in all, on 1.13 nm², which makes 0.88 of the added species per nm².", "definition": "A binding energy is the energy that takes one electron out of that atom's core shell, with the other electrons relaxed and the nuclei held, as in the main line of an X-ray photoelectron spectrum (XPS). It counts from the Fermi level. For a shift from a gas, the clean face's work function is added. A shift is this line less the other, so that a positive one is a higher binding energy. Its initial-state part is the change in the depth of the shell's Kohn–Sham level without a hole, and its final-state part is the rest, which is negative where the hole is better screened. Satellites, multiplets and vibrations are left out.", "method": "Plane-wave PAW DFT in VASP 6.6.1, in r²SCAN, RPBE and PBEsol, all on that one structure, with a cutoff of 450 eV, real-space projectors, Gaussian smearing of 0.15 eV, a Γ-centred 3×3 mesh, and the Coulomb kernel cut off across the vacuum. The PAW files are W_sv_GW, O, In_d, C and H. Each energy is the difference of two self-consistent total energies, with and without the hole (ΔSCF). The hole is spherical and has no spin, and the rest of the core is frozen. The runs have no spin. The electron goes to the Fermi level. Our own classical correction, for a charge and its mirror image with the calculated dipole, takes out the repulsion of the hole's periodic images. Charges are Bader's, from critic2, and count the hole's own. They're only a rough guide to a shift, since a hole makes its atom's basin swell, and the border between two atoms of one element moves easily. So a species' gain of Bader electrons overstates what the hole draws from the slab, most of all where its atom is bonded to the surface. A bond here is a distance within about 0.4 Å of the sum of two covalent radii.", "scale": "The calculation gives only differences, so each functional is made to match one measured line of each element, which no shift depends on: In 3d5/2 at 443.9 eV from the Fermi level in indium (as given by the X-Ray Data Booklet); C 1s at 290.84 eV in CH4 gas (as given by Wang and Chong, 2025); W 4f7/2 at 31.4 eV from the Fermi level in tungsten (as given by the X-Ray Data Booklet).", "known_errors": "Our lab check was on faces of metals, clean and with atoms or small molecules. r²SCAN missed 19 measured shifts of the substrate's own top atoms by 0.07 eV on average, or 20% of their mean size (RPBE by 0.06 eV and PBEsol by 0.06 eV), and by 0.1 at most, and had the right sign in 15 of the 15 of 0.2 eV or more. It missed 34 binding energies by 0.20 eV on average, or 0.05% (RPBE by 0.26 eV and PBEsol by 0.27 eV), and by 0.7 at most. In a change of those from one species or surface to another it missed by 0.29 eV, or 23% of the changes' mean size. That met our own marks. It had no case like this one, with such a species on this sort of substrate, so these values' errors may be larger. The scale of In is set in a metallic crystal, and carries over to other materials less well. On such scales r²SCAN's binding energies of gases were off from measurements by -0.1 to +0.1 eV for Sn, -1.2 to -0.3 eV for Ti, -1.1 to -0.3 eV for Cr, +0.3 to +0.4 eV for Fe and +0.2 to +0.9 eV for Co (at most 0.3%), and no other element was tested. A distance between such a line and another element's has that error too, and shifts between like compounds should be surer. On the molecules by which we chose the PAW files, r²SCAN's shifts differed on average from those of all-electron PySCF, whose whole core relaxes, by 0.04 eV for In (2%; 3 molecules; 0.08 eV in the final-state part alone), 0.05 eV for C (1%; 10 molecules; 0.03 eV in the final-state part alone) and 0.07 eV for W (1%; 4 molecules; 0.03 eV in the final-state part alone). In tests on Al, Cu or Ru, a line moved by 0.02 eV on average and 0.07 at most with the holes twice as far apart, at the same coverage (6 holes, in PBEsol); by 0.01 eV on average and 0.02 at most with a finer k-mesh (6 holes, in PBEsol); by 0.04 eV on average and 0.14 at most with a cutoff of 600 eV and exact projectors (6 holes, in r²SCAN). At the top of a tall species the holes' distance moved one by 0.11 eV. No thicker slab of a metal was tested. No shift of a surface species from a free molecule was checked against measurements, and such a one also has the error of the face's vacuum level. The lines are for this coverage, and include the field of the species in the other cells. In three PBEsol tests outside metals, a quarter of the coverage moved a line by 0.14 to 0.37 eV, or 14 to 27% of the species' change to the vacuum level. A line also depends on its structure: bonds 0.02 Å shorter moved one molecule's Hf 4f by 0.22 eV.", "substrate": {"about": "Its own lines are of a hole in a supercell of 64 atoms of the bulk crystal, at the slab's calculated lattice. The scales' crystals have lattices of their own, so even a pure metal's line can differ a little from the one that sets its scale.", "binding_energy_eV": {"W 4f7/2": {"r²SCAN": 31.39, "RPBE": 31.39, "PBEsol": 31.39}}, "clean_face's_work_function_eV": {"r²SCAN": 5.08, "RPBE": 4.87, "PBEsol": 5.15}, "work_function_with_the_species_in_r²SCAN_eV": 4.53}, "lines": [{"line": "In 3d5/2", "atom": "In1", "which_is": "In in C2H6In, bonded to 2 C, and to 3 W of the surface", "atoms_like_it_with_itself": 1, "bond_lengths_ang": {"C": [2.17, 2.18], "surface W": [2.95, 3.15, 3.15]}, "height_over_the_clean_face's_outermost_heavy_atom_ang": 1.4, "binding_energy_eV": {"r²SCAN": 444.04, "RPBE": 444.04, "PBEsol": 444.02}, "shifts": [{"from": "free InMe3's In bonded to 3 C", "eV": {"r²SCAN": -1.37, "RPBE": -1.48, "PBEsol": -1.34}, "initial-state_part_in_r²SCAN_eV": 1.36, "final-state_part_in_r²SCAN_eV": -2.73}], "in_r²SCAN": {"bader_charge_without_and_with_the_hole_e": [0.9, 0.99], "species'_gain_of_bader_electrons_with_the_hole": 0.85, "correction_for_the_hole's_images_already_included_eV": -0.02}}, {"line": "C 1s", "atom": "C2", "which_is": "C in CH3, bonded to 3 H, and to 3 W of the surface", "atoms_like_it_with_itself": 1, "bond_lengths_ang": {"H": [1.1, 1.1, 1.11], "surface W": [2.27, 2.47, 2.65]}, "height_over_the_clean_face's_outermost_heavy_atom_ang": 0.7, "binding_energy_eV": {"r²SCAN": 283.93, "RPBE": 284.02, "PBEsol": 284.07}, "shifts": [{"from": "free InMe3's C bonded to 3 H and In", "eV": {"r²SCAN": -0.33, "RPBE": -0.43, "PBEsol": -0.26}, "initial-state_part_in_r²SCAN_eV": 2.22, "final-state_part_in_r²SCAN_eV": -2.55}], "in_r²SCAN": {"bader_charge_without_and_with_the_hole_e": [-0.53, -1.26], "species'_gain_of_bader_electrons_with_the_hole": 0.59, "correction_for_the_hole's_images_already_included_eV": -0.01}}, {"line": "C 1s", "atom": "C3", "which_is": "C in C2H6In, bonded to 3 H and In", "atoms_like_it_with_itself": 2, "bond_lengths_ang": {"H": [1.09, 1.09, 1.09], "In": [2.18]}, "height_over_the_clean_face's_outermost_heavy_atom_ang": 2.5, "binding_energy_eV": {"r²SCAN": 283.15, "RPBE": 283.25, "PBEsol": 283.26}, "shifts": [{"from": "free InMe3's C bonded to 3 H and In", "eV": {"r²SCAN": -1.11, "RPBE": -1.21, "PBEsol": -1.06}, "initial-state_part_in_r²SCAN_eV": 1.01, "final-state_part_in_r²SCAN_eV": -2.12}], "in_r²SCAN": {"bader_charge_without_and_with_the_hole_e": [-0.41, -1.21], "species'_gain_of_bader_electrons_with_the_hole": 0.57, "range_of_the_like_atoms'_initial-state_shifts_from_this_one_eV": [0.0, 0.08], "correction_for_the_hole's_images_already_included_eV": -0.11}}, {"line": "W 4f7/2", "atom": "W4", "which_is": "surface W bonded to O and 10 W, and to C of the species", "atoms_like_it_with_itself": 2, "bond_lengths_ang": {"O": [2.09], "W": "2.64 to 3.22", "species C": [2.27]}, "height_over_the_clean_face's_outermost_heavy_atom_ang": -1.1, "binding_energy_eV": {"r²SCAN": 31.61, "RPBE": 31.58, "PBEsol": 31.58}, "shifts": [{"from": "the substrate's own line", "eV": {"r²SCAN": 0.22, "RPBE": 0.19, "PBEsol": 0.18}, "initial-state_part_in_r²SCAN_eV": 0.31, "final-state_part_in_r²SCAN_eV": -0.09}], "in_r²SCAN": {"bader_charge_without_and_with_the_hole_e": [0.6, 0.04], "correction_for_the_hole's_images_already_included_eV": 0.0}}, {"line": "W 4f7/2", "atom": "W5", "which_is": "surface W bonded to O and 10 W, and to In of the species", "atoms_like_it_with_itself": 2, "bond_lengths_ang": {"O": [2.08], "W": "2.64 to 3.22", "species In": [3.15]}, "height_over_the_clean_face's_outermost_heavy_atom_ang": -1.2, "binding_energy_eV": {"r²SCAN": 31.44, "RPBE": 31.42, "PBEsol": 31.42}, "shifts": [{"from": "the substrate's own line", "eV": {"r²SCAN": 0.04, "RPBE": 0.02, "PBEsol": 0.03}, "initial-state_part_in_r²SCAN_eV": 0.19, "final-state_part_in_r²SCAN_eV": -0.15}], "in_r²SCAN": {"bader_charge_without_and_with_the_hole_e": [0.35, -0.23], "correction_for_the_hole's_images_already_included_eV": 0.0}}, {"line": "W 4f7/2", "atom": "W6", "which_is": "surface W bonded to 2 O and 10 W, and to In of the species", "atoms_like_it_with_itself": 1, "bond_lengths_ang": {"O": [2.05, 2.09], "W": "2.64 to 3.20", "species In": [3.15]}, "height_over_the_clean_face's_outermost_heavy_atom_ang": -1.2, "binding_energy_eV": {"r²SCAN": 31.71, "RPBE": 31.68, "PBEsol": 31.67}, "shifts": [{"from": "the substrate's own line", "eV": {"r²SCAN": 0.32, "RPBE": 0.29, "PBEsol": 0.28}, "initial-state_part_in_r²SCAN_eV": 0.41, "final-state_part_in_r²SCAN_eV": -0.09}], "in_r²SCAN": {"bader_charge_without_and_with_the_hole_e": [0.6, 0.03], "correction_for_the_hole's_images_already_included_eV": 0.0}}, {"line": "W 4f7/2", "atom": "W7", "which_is": "surface W bonded to 2 O and 10 W, and to C of the species", "atoms_like_it_with_itself": 1, "bond_lengths_ang": {"O": [2.05, 2.11], "W": "2.64 to 3.17", "species C": [2.47]}, "height_over_the_clean_face's_outermost_heavy_atom_ang": -1.1, "binding_energy_eV": {"r²SCAN": 31.87, "RPBE": 31.84, "PBEsol": 31.84}, "shifts": [{"from": "the substrate's own line", "eV": {"r²SCAN": 0.48, "RPBE": 0.45, "PBEsol": 0.44}, "initial-state_part_in_r²SCAN_eV": 0.58, "final-state_part_in_r²SCAN_eV": -0.1}], "in_r²SCAN": {"bader_charge_without_and_with_the_hole_e": [0.76, 0.2], "correction_for_the_hole's_images_already_included_eV": 0.0}}], "agreement_of_the_functionals": {"shifts_whose_sign_they_agree_on": 6, "shifts_whose_sign_they_disagree_on": 0, "other_shifts_within_0.1_eV_of_zero_in_one_or_more": 1, "their_mean_span": "0.08 eV, or 15% of the shifts' mean size"}, "clean_face's_top_atoms'_binding_energies_in_r²SCAN_eV": ["W bonded to 2 O and 10 W, 1.1 Å deep: 31.77", "W bonded to O and 10 W, 1.2 Å deep: 31.50", "W bonded to 14 W, 3.4 Å deep: 31.40"], "structure": {"about": "In Å, with z along the outward normal. The atoms with lines are numbered, and the rest of the species and the slab's nearest atoms follow.", "cell_ang": [[10.951, 0.0, 0.0], [-3.65, 10.325, 0.0], [0.0, 0.0, 22.0]], "atoms": ["In1 0.00 0.00 0.00", "C2 -1.86 5.00 -0.73", "C3 0.62 -1.79 1.08", "W4 -0.71 4.28 -2.56", "W5 0.19 1.75 -2.61", "W6 -1.53 -0.95 -2.58", "W7 -3.35 4.24 -2.55", "H -2.83 4.68 -0.34", "H -1.12 4.46 -0.13", "H -1.78 6.06 -0.40", "C -0.62 1.78 1.07", "H 0.08 2.59 0.85", "H -0.62 1.57 2.13", "H -1.63 2.07 0.75", "H 0.54 -1.62 2.15", "H -0.03 -2.62 0.78", "H 1.65 -2.01 0.81", "O -2.92 -0.02 -1.40", "O -4.79 5.16 -1.42", "O 1.67 2.56 -1.41", "O 0.81 5.16 -1.41", "O -2.02 -2.61 -1.41", "O -3.84 2.54 -1.40", "W -1.65 6.90 -2.58", "O -0.15 7.74 -1.41", "W 1.10 -0.87 -2.59", "W -2.45 1.64 -2.57", "W 1.20 2.96 -4.78", "W -2.45 -2.21 -4.79", "W -0.63 -3.52 -2.58", "W -0.63 0.38 -4.82", "W 0.29 5.54 -4.77", "W -1.54 2.96 -4.81", "W -2.45 5.54 -4.80", "W -4.28 2.95 -4.79", "W -4.36 -0.82 -2.61", "W -6.18 4.33 -2.63", "W 2.14 4.21 -2.58", "W 3.05 1.63 -2.57", "O 2.59 -0.02 -1.39", "W -3.46 -3.41 -2.63"]}, "run_times": ["the ground state of a slab in VASP, in PBEsol and then RPBE and then r²SCAN (85 atoms): 6,041 s on 16 vCPUs (AMD EPYC).", "a core hole of a slab in VASP, in PBEsol and then RPBE and then r²SCAN, 7 runs (85 atoms): 4,417 to 10,013 s each on 16 vCPUs (AMD EPYC, Intel Xeon)."]}